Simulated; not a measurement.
{"material": "amorphous SiO₂/largely crystalline HfO₂ with an oxide layer of 75% Be and 25% Ta", "family": "dipole layers between amorphous silica and largely crystalline hafnia", "design": {"dopant": "Be", "codopant": "Ta", "share": 25}, "added_cations_1e14_per_cm2": {"Be": 5.44, "Ta": 1.81}, "method": "Learned potentials made this structure. NEP89 quenched the two films, and PET-MAD relaxed them, and then, with every mass set to 25 u, melted the middle of the stack at 5000 K, held it at 3200 K for 4.5 ps, cooled it to 1400 K in 9 ps and then to 100 K, and relaxed it. r²SCAN at 500 eV (PAW, Γ point, dipole correction) then relaxed it for up to 12 steps, towards 0.12 eV/Å. Atoms tagged 0 stayed where the potentials put them, and those tagged 2 moved as one body. The undoped stacks' and crystalline oxides' values were calculated beforehand in the DFT code, with the same PAW files. A threshold shift is the vacuum step of a blank, which is the same stack with a layer of HfO₂, less this stack's.", "check_against_measurements": "This method missed its check: for six elements, differences between mean shifts were 0.32 V off, where 0.25 was allowed and predicting no change gives 0.44. That supports a large change's direction, and not its size. The other quantities are unchecked. No measured shift was compared for Be.", "limits": "There is no silicon channel, gate metal or fixed charge, and the layer was put at the interface by hand. The potentials have no explicit long-range electrostatics. PET-MAD's energies favour large dipoles more than r²SCAN's do, so it probably exaggerates differences between layers. The slab's free faces can set its gap. The melt's height is fixed by an assumed volume for each oxide, which the added thickness mostly repeats.", "note": "This is one small glass. Its step scatters from glass to glass by 0.6 to 1.2 V, depending on the layer, so only the mean of many is a prediction. A state's shares are as the DFT code divides it among the atoms, and another division would give other shares.", "zero_of_the_shifts": "The blank only adds HfO₂ to HfO₂, which should shift nothing, yet its vacuum step lies 0.26 ± 0.05 V from that of the stack with no layer, for an unknown cause. So the zero of these shifts is unsure by about that much, and those from the blank were mostly more negative than the measured ones.", "threshold_shift_of_all_cells_V": {"mean": 0.172, "standard_error": 0.075, "cells": 128, "mean_from_the_stack_with_no_layer": 0.437}, "r2SCAN": {"vacuum_step_hafnia_less_silica_eV": -0.407, "slab_gap_eV": 3.915, "highest_filled_state_shares": {"O": 0.95, "Si": 0.0, "Hf": 0.05, "Be": 0.0, "Ta": 0.0}, "lowest_empty_state_shares": {"O": 0.41, "Si": 0.0, "Hf": 0.56, "Be": 0.02, "Ta": 0.02}, "threshold_shift_V": -1.592, "largest_force_left_eV_per_angstrom": 0.085, "dopants": {"Be": {"effective_coordination_number": 3.36, "oxygen_bond_angstrom": 1.591, "share_of_its_oxygens_on_Si": 0.35, "share_of_its_oxygens_on_Hf": 0.71}, "Ta": {"effective_coordination_number": 4.49, "oxygen_bond_angstrom": 1.91, "share_of_its_oxygens_on_Si": 0.0, "share_of_its_oxygens_on_Hf": 0.9}}, "Si_O_Si_bridges": 42, "oxygens_on_one_Si": 11, "O_O_bonds": 0}, "HSE06_on_that_structure": {"vacuum_step_hafnia_less_silica_eV": -0.477, "slab_gap_eV": 5.078}, "structure_from_the_learned_potentials": {"cell_angstrom": [10.5, 10.5, 28.0], "elements": "O O O O Si O O Si O O O Si O O Si O O Si O O O O O O O O O O Si O Si O Si O O Si O Si O O O O Si O Si O O Si O O Si Si Si O O Si O O O O O Si Si O Si Si O Si Si Si O O O O O O O O O O O Hf Hf O Hf Hf O O O O O O O O O O O O O Hf O Hf O Hf O O O Hf O O O O Hf O O O O O Hf O Hf O Hf Hf Hf Hf Hf Hf Hf Hf O O O Hf Hf O O Hf O O O Hf O Hf O O Be O Ta Be O Be O Be O Be O O Ta Be O O O", "tags": "1011110101001111001100110100100110001000100101010101011100000001010010011121111122212121112221212222221212111222111122121121111121221222222211121111111111111111111", "positions_angstrom": [[1.074, 1.97, 9.947], [8.316, 8.392, 5.505], [5.496, 3.852, 14.866], [0.835, 10.439, 12.351], [4.484, 3.513, 10.467], [3.482, 6.205, 13.689], [6.318, 6.711, 5.327], [6.062, 1.633, 12.121], [1.421, 1.264, 5.58], [6.337, 0.5, 10.661], [6.534, 1.057, 6.006], [5.37, 5.598, 6.018], [3.859, 9.957, 10.17], [4.392, 4.812, 9.465], [0.108, 3.004, 10.753], [7.15, 6.371, 15.231], [9.181, 1.003, 5.647], [1.27, 0.757, 8.878], [7.203, 9.022, 12.346], [7.536, 1.681, 12.755], [0.269, 9.429, 5.781], [5.67, 9.144, 5.813], [0.971, 6.396, 12.548], [3.393, 7.389, 9.319], [2.613, 5.385, 7.622], [8.924, 6.621, 12.88], [7.86, 4.992, 8.183], [8.038, 2.604, 7.363], [6.014, 7.879, 12.491], [3.978, 0.631, 5.781], [2.709, 4.539, 6.237], [9.467, 6.016, 10.317], [3.719, 8.383, 10.598], [3.137, 3.019, 6.534], [5.168, 0.045, 8.079], [8.206, 8.943, 8.406], [0.99, 9.917, 9.739], [0.126, 0.5, 6.164], [1.202, 4.577, 5.645], [2.591, 0.856, 7.951], [5.809, 3.031, 11.342], [9.595, 8.329, 7.827], [6.825, 8.054, 6.088], [5.198, 7.96, 11.108], [2.78, 1.459, 6.45], [4.346, 2.064, 9.636], [8.992, 4.563, 5.843], [10.101, 6.706, 11.695], [10.44, 6.802, 5.853], [5.041, 0.778, 12.978], [10.389, 5.257, 6.326], [0.108, 9.784, 11.108], [3.793, 6.082, 8.462], [9.104, 0.05, 11.028], [9.427, 3.494, 9.76], [7.64, 9.878, 11.055], [3.939, 5.173, 5.35], [8.042, 10.459, 7.84], [7.034, 8.044, 7.717], [0.086, 0.824, 7.776], [4.993, 6.322, 7.419], [9.786, 8.22, 6.212], [7.77, 4.099, 6.833], [0.908, 4.201, 11.384], [9.235, 4.966, 9.052], [4.869, 0.538, 9.572], [6.305, 4.276, 6.175], [5.329, 0.082, 6.456], [8.597, 2.921, 13.009], [7.97, 1.132, 6.728], [10.423, 5.112, 7.96], [2.696, 8.29, 11.8], [6.504, 2.587, 17.182], [9.691, 7.2, 19.021], [5.602, 7.227, 22.619], [4.684, 5.94, 16.713], [8.858, 1.216, 16.559], [4.716, 3.916, 19.003], [2.231, 7.213, 15.843], [6.789, 0.126, 17.959], [8.365, 1.976, 20.857], [1.645, 8.973, 22.246], [4.231, 0.224, 21.146], [2.128, 3.781, 14.485], [9.478, 3.726, 21.146], [8.824, 7.247, 14.907], [5.643, 5.47, 20.663], [0.363, 8.236, 14.489], [4.286, 7.127, 18.955], [10.083, 6.05, 16.108], [8.044, 7.222, 22.672], [2.792, 0.223, 22.67], [3.116, 5.474, 20.858], [3.473, 3.78, 11.666], [0.351, 7.226, 22.618], [0.373, 2.811, 16.6], [5.602, 3.723, 22.621], [0.394, 8.972, 20.66], [2.792, 3.723, 22.673], [1.644, 5.473, 22.245], [8.043, 0.223, 22.67], [6.897, 8.972, 22.247], [0.052, 1.13, 14.53], [1.645, 1.971, 22.246], [2.05, 5.085, 17.643], [0.393, 5.474, 20.659], [9.45, 0.069, 19.108], [0.229, 8.987, 18.589], [0.687, 0.165, 17.356], [3.115, 1.975, 20.857], [8.367, 8.973, 20.856], [8.364, 5.474, 20.856], [4.897, 10.067, 14.753], [6.685, 7.629, 18.45], [7.674, 5.201, 17.903], [10.19, 8.352, 16.777], [8.043, 3.725, 22.673], [5.643, 1.965, 20.664], [10.023, 10.064, 15.653], [0.392, 1.965, 20.662], [2.246, 4.766, 12.799], [8.113, 4.223, 12.27], [6.895, 1.972, 22.248], [5.335, 5.747, 14.732], [2.284, 8.006, 13.735], [9.551, 5.468, 18.042], [10.051, 1.725, 18.197], [5.894, 5.728, 18.52], [4.23, 3.725, 21.15], [5.053, 2.047, 18.407], [2.792, 7.223, 22.671], [5.643, 8.971, 20.663], [6.122, 1.045, 15.457], [9.481, 0.224, 21.144], [6.895, 5.473, 22.248], [3.115, 8.974, 20.856], [0.352, 3.725, 22.615], [4.23, 7.225, 21.147], [5.603, 0.225, 22.619], [0.351, 0.224, 22.618], [9.706, 3.628, 18.914], [2.204, 3.471, 16.398], [1.936, 7.982, 18.404], [9.481, 7.224, 21.144], [3.566, 2.251, 17.059], [10.242, 8.241, 11.255], [9.798, 2.273, 15.424], [7.758, 8.773, 9.91], [2.965, 6.717, 17.539], [0.24, 1.118, 13.04], [8.366, 9.152, 15.068], [5.97, 2.623, 15.668], [4.894, 9.119, 16.66], [7.178, 1.122, 16.736], [2.999, 9.674, 14.49], [7.729, 5.61, 12.574], [8.931, 3.147, 14.537], [4.397, 0.151, 19.044], [5.672, 9.221, 18.362], [0.637, 7.364, 15.928], [9.983, 2.293, 12.18], [5.29, 8.281, 13.878], [6.347, 6.295, 12.712]]}, "structure_after_r2SCAN": {"cell_angstrom": [10.5, 10.5, 28.0], "elements": "O O O O Si O O Si O O O Si O O Si O O Si O O O O O O O O O O Si O Si O Si O O Si O Si O O O O Si O Si O O Si O O Si Si Si O O Si O O O O O Si Si O Si Si O Si Si Si O O O O O O O O O O O Hf Hf O Hf Hf O O O O O O O O O O O O O Hf O Hf O Hf O O O Hf O O O O Hf O O O O O Hf O Hf O Hf Hf Hf Hf Hf Hf Hf Hf O O O Hf Hf O O Hf O O O Hf O Hf O O Be O Ta Be O Be O Be O Be O O Ta Be O O O", "tags": "1011110101001111001100110100100110001000100101010101011100000001010010011121111122212121112221212222221212111222111122121121111121221222222211121111111111111111111", "positions_angstrom": [[1.095, 1.98, 9.924], [8.316, 8.392, 5.505], [5.364, 4.026, 14.671], [0.791, 10.523, 12.313], [4.474, 3.557, 10.446], [3.366, 6.347, 13.561], [6.318, 6.711, 5.327], [6.089, 1.746, 12.016], [1.421, 1.264, 5.58], [6.337, 0.574, 10.573], [6.534, 1.057, 6.006], [5.37, 5.598, 6.018], [3.792, 10.036, 10.126], [4.382, 4.866, 9.472], [0.16, 3.076, 10.67], [6.985, 6.595, 15.124], [9.181, 1.003, 5.647], [1.27, 0.757, 8.878], [7.131, 9.124, 12.279], [7.563, 1.8, 12.649], [0.269, 9.429, 5.781], [5.67, 9.144, 5.813], [0.844, 6.435, 12.496], [3.362, 7.432, 9.234], [2.613, 5.385, 7.622], [8.793, 6.748, 12.798], [7.86, 4.992, 8.183], [8.038, 2.604, 7.363], [5.938, 7.986, 12.386], [3.978, 0.631, 5.781], [2.709, 4.539, 6.237], [9.422, 6.062, 10.271], [3.652, 8.448, 10.499], [3.137, 3.019, 6.534], [5.168, 0.045, 8.079], [8.206, 8.943, 8.406], [0.972, 9.923, 9.724], [0.126, 0.5, 6.164], [1.202, 4.577, 5.645], [2.591, 0.856, 7.951], [5.862, 3.132, 11.218], [9.595, 8.329, 7.827], [6.825, 8.054, 6.088], [5.143, 8.066, 10.997], [2.78, 1.459, 6.45], [4.324, 2.116, 9.604], [8.992, 4.563, 5.843], [9.996, 6.785, 11.653], [10.44, 6.802, 5.853], [5.016, 0.906, 12.806], [10.389, 5.257, 6.326], [0.063, 9.847, 11.079], [3.793, 6.082, 8.462], [9.078, 0.137, 10.962], [9.424, 3.489, 9.716], [7.62, 9.954, 10.995], [3.939, 5.173, 5.35], [8.042, 10.459, 7.84], [7.034, 8.044, 7.717], [0.086, 0.824, 7.776], [4.993, 6.322, 7.419], [9.786, 8.22, 6.212], [7.77, 4.099, 6.833], [0.998, 4.314, 11.141], [9.235, 4.966, 9.052], [4.839, 0.59, 9.546], [6.305, 4.276, 6.175], [5.329, 0.082, 6.456], [8.593, 3.078, 12.883], [7.97, 1.132, 6.728], [10.423, 5.112, 7.96], [2.587, 8.32, 11.656], [6.333, 2.812, 17.002], [9.357, 7.411, 18.793], [5.276, 7.424, 22.382], [4.459, 6.108, 16.519], [8.678, 1.442, 16.391], [4.462, 4.093, 18.764], [2.032, 7.4, 15.657], [6.545, 0.378, 17.813], [8.038, 2.172, 20.62], [1.318, 9.169, 22.008], [3.905, 0.421, 20.909], [1.95, 3.877, 14.308], [9.152, 3.923, 20.909], [8.641, 7.494, 14.801], [5.316, 5.667, 20.426], [0.193, 8.408, 14.309], [4.021, 7.321, 18.739], [9.913, 6.238, 15.967], [7.718, 7.419, 22.434], [2.466, 0.42, 22.433], [2.789, 5.671, 20.621], [3.5, 3.798, 11.674], [0.025, 7.422, 22.38], [0.25, 2.959, 16.49], [5.276, 3.92, 22.384], [0.068, 9.169, 20.423], [2.466, 3.92, 22.436], [1.318, 5.67, 22.008], [7.717, 0.42, 22.432], [6.57, 9.169, 22.01], [-0.04, 1.316, 14.425], [1.318, 2.168, 22.008], [1.849, 5.214, 17.46], [0.066, 5.671, 20.422], [9.164, 0.255, 18.871], [-0.05, 9.147, 18.376], [0.482, 0.31, 17.207], [2.789, 2.172, 20.62], [8.04, 9.17, 20.619], [8.038, 5.671, 20.618], [4.798, 10.215, 14.584], [6.418, 7.827, 18.29], [7.438, 5.423, 17.688], [9.894, 8.539, 16.537], [7.717, 3.922, 22.436], [5.316, 2.162, 20.426], [9.771, 10.303, 15.512], [0.066, 2.161, 20.424], [2.212, 4.882, 12.676], [8.09, 4.354, 12.11], [6.569, 2.168, 22.01], [5.203, 5.92, 14.582], [2.12, 8.178, 13.606], [9.317, 5.656, 17.862], [9.885, 1.92, 18.08], [5.656, 5.913, 18.315], [3.903, 3.922, 20.912], [4.878, 2.222, 18.206], [2.466, 7.42, 22.434], [5.317, 9.168, 20.426], [5.979, 1.237, 15.29], [9.155, 0.421, 20.907], [6.569, 5.67, 22.01], [2.789, 9.17, 20.619], [0.026, 3.922, 22.378], [3.904, 7.422, 20.909], [5.276, 0.421, 22.382], [0.025, 0.421, 22.38], [9.405, 3.805, 18.709], [2.063, 3.614, 16.22], [1.607, 8.062, 18.207], [9.154, 7.421, 20.907], [3.423, 2.385, 16.822], [10.163, 8.318, 11.221], [9.694, 2.463, 15.312], [7.755, 8.799, 9.906], [2.722, 6.858, 17.355], [0.24, 1.256, 12.961], [8.137, 9.402, 14.862], [5.804, 2.809, 15.494], [4.73, 9.305, 16.461], [7.004, 1.353, 16.576], [2.907, 9.838, 14.283], [7.642, 5.716, 12.478], [8.884, 3.368, 14.406], [4.123, 0.337, 18.808], [5.444, 9.434, 18.187], [0.436, 7.551, 15.735], [10.016, 2.443, 12.108], [5.178, 8.402, 13.743], [6.254, 6.394, 12.585]]}, "run_times": ["melt and quench of 2 cells with the learned potential PET-MAD, 64 runs (163 atoms): 3,108 to 7,064 s each on 4 vCPUs (AMD EPYC).", "r²SCAN relaxation, 128 runs (163 atoms): 104 to 1,560 s each on 16 vCPUs (AMD EPYC, Intel Xeon).", "HSE06 single point, 4 runs (163 atoms): 369 to 661 s each on 16 vCPUs (AMD EPYC, Intel Xeon)."]}